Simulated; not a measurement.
{"formula": "Fr2UI6", "space_group": "Fm-3m", "property": "band gap", "method": {"name": "HSE06, without phonons or spin–orbit coupling", "program": "dft", "known_error": "We have no test on such magnets, and in our tests on four magnetic dioxides of actinides HSE06 missed the measured gap by 0.3 eV on average."}, "notes": ["Whether the gap is direct is judged in the zone of the magnetic cell, which is twice as large as the crystal's primitive cell and folds its bands.", "Spin–orbit coupling, which is left out, splits the 5f bands of uranium, and may change this gap markedly.", "The remaining notes are on the crystal's structure and ground state.", "Nearly all the compounds of Fr from which the hull is built are copies of like elements' compounds, so a missing competing phase is likelier than usual.", "The ground state's moments on uranium are the spins alone, without the orbital moments that spin–orbit coupling brings. The real moments on uranium, and their order, may be quite different, or they may vanish.", "r²SCAN+U can choose the wrong magnetic order, or give one to a crystal that really has none."], "caution": "The crystal's structure or ground state is in some doubt; see the notes after the results.", "structure": {"cell": {"a": 12.138}, "sites": [["Fr", "8c", 0.25, 0.25, 0.25], ["U", "4a", 0, 0, 0], ["I", "24e", 0.249, 0, 0]], "relaxed_in": "r²SCAN+U (U = 1 eV on uranium)", "starting_structure": "a guess, made by putting other elements into another crystal's structure, with its cell estimated from like compounds, by learned potentials and a fit to DFT's volumes"}, "values": {"band_gap_eV": 2.62, "gap_type": "indirect, but nearly direct", "least_direct_gap_eV": 2.64, "band_gap_with_spin_orbit_eV": null, "sizes_of_the_largest_moments_within_atomic_spheres_μB": {"U": 2.02}}, "ground_state": {"method": "r²SCAN+U", "program": "dft", "energy_above_hull_meV_per_atom": 0, "band_gap_eV": 1.5, "band_gap_with_spin_orbit_eV": 1.27, "magnetic_order": "antiferromagnetic"}, "notes_on_the_results": {"notes": ["HSE06 with spin–orbit coupling isn't set up here for magnets. The change that the coupling makes in r²SCAN+U would leave a gap of 2.39 eV, but what it does to this partly filled shell there needn't hold in HSE06.", "The remaining notes are on the crystal's structure and ground state.", "The spins lie 8.6 Å or more apart and hardly couple, so they would be paramagnetic at all but the lowest temperatures.", "An order of the f orbitals strains the crystal by up to 0.4%, which is averaged out in the structure that is given.", "The ground state's band edges weren't searched for again with spin–orbit coupling, so its gap with that may be too wide."]}, "run_times": {"this_property": ["HSE06 single point with band energies, 2 runs (18 atoms, 4 k-points, bands at 3 k-points, spin-polarised): 13 to 17 min each on 32 vCPUs (Intel Xeon).", "PBEsol+U single point, 2 runs (18 atoms, 4 k-points, spin-polarised): 51 to 56 s each on 4 vCPUs (Intel Xeon).", "PBEsol+U search for the lowest filling of the orbitals (18 atoms, 4 k-points, spin-polarised, light settings): 7.9 min on 4 vCPUs (Intel Xeon).", "Together these used 17 vCPU-hours."]}}